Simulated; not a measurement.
{"formula": "Cu2MgSiS4", "space_group": "Pmn2_1", "property": "point defect", "of": {"defect": "S vacancy", "site": ["S", "2a", 0, 0.3587, 0.889]}, "method": {"name": "HSE06 supercell at one k-point, with the atoms held where r²SCAN left them after a search in PBEsol, and corrected for its size", "program": "VASP 6.6.1, with our DFT code for the band gap and the permittivities, and pydefect 0.10.1 for the correction", "known_error": "Seven anion vacancies' levels were 0.5 eV from measured ones on average."}, "notes": ["Only the nearest neighbours are listed, so longer bonds may be left out.", "The remaining notes are on the crystal's structure and ground state.", "r²SCAN puts Cu's and Ag's filled d levels too high, so such a compound's gap is typically 0.6 to 1.1 eV too narrow, and can close."], "caution": "Some of these results are doubtful; see the notes after them.", "structure": {"cell": {"a": 7.543, "b": 6.406, "c": 6.17}, "sites": [["Cu", "4b", 0.2479, 0.1766, 0], ["Mg", "2a", 0, 0.3439, 0.4897], ["Si", "2a", 0, 0.678, 0.9919], ["S", "2a", 0, 0.3587, 0.889], ["S", "2a", 0, 0.6953, 0.3389], ["S", "4b", 0.2284, 0.8379, 0.8691]], "relaxed_in": "r²SCAN", "starting_structure": "a measured one from the Crystallography Open Database"}, "values": {"host_band_gap_eV": 3.06, "stable_charges": [2, 0, -1, -2], "further_charges_may_be_stable": true, "transition_levels": [{"charges": "+2/0", "above_valence_band_eV": 0.33, "below_conduction_band_eV": 2.74}, {"charges": "0/-1", "above_valence_band_eV": 2.31, "below_conduction_band_eV": 0.75}, {"charges": "-1/-2", "above_valence_band_eV": 2.68, "below_conduction_band_eV": 0.38}]}, "ground_state": {"method": "r²SCAN", "program": "our DFT code", "energy_above_hull_meV_per_atom": 2, "magnetic_order": "none"}, "notes_on_the_results": {"notes": ["Charges from +2 to −2 were calculated, in a supercell of 64 atoms whose images lie 11.7 Å apart. There, at one mean-value k-point, away from Γ, VASP relaxed 15 defect structures with PBEsol, and then, with r²SCAN, the best at each charge that the defect held. A relaxation stops, often at its first step in the second functional, once it is predicted to gain under 4 meV more in the first or 8 meV in the second, and that gain is counted. One that runs out of steps may have up to 50 meV left. The size correction (after Kumagai and Oba) uses a static permittivity of 7.8 to 8.3 by axis. Of three sites it is on the one that is lowest at a charge of +2, by 0.04 and 0.54 eV in PBEsol. Its other charges were started only there, and on another site its levels may differ.", "VASP then ran HSE06 on five of the defect's structures and on the perfect cell, with the atoms held. Those are the states that were stable in r²SCAN or might become so, and the hybrid hasn't tested any other charge. The valence-band top is the perfect cell's highest level, moved by r²SCAN's step from its k-point to the true top, and the gap of 3.1 eV is HSE06's by our DFT code.", "As the Fermi level rises through the gap, the defect's charge seems to go from +2 to 0, then −1, then −2. (+2/0) lies 0.33 eV above the valence-band top and 2.74 eV below the conduction-band bottom. It takes more than one electron at once (negative U), and there the charge +1 lies 0.37 eV higher. (0/−1) lies 2.31 eV above the valence-band top and 0.75 eV below the conduction-band bottom. (−1/−2) lies 2.68 eV above the valence-band top and 0.38 eV below the conduction-band bottom.", "Counting from the valence-band top, the study from r²SCAN's energies, in the same gap, has (+2/0) at 0.49 eV; (0/−1) at 2.25 eV; (−1/−2) at 2.70 eV.", "At a charge of +2, one Si atom nearby moves 1.0 Å away from the site, and then has 3 S at 2.09 Å. At a charge of 0, its nearest Si (at first 2.14 Å away) moves about 0.3 Å inwards, its 2 nearest Cu (at first 2.31 Å away) move about 0.55 Å outwards, and its nearest Mg (at first 2.47 Å away) moves about 0.45 Å inwards. At a charge of −1, with one unpaired electron and 55% of the atoms' spin on two Cu and one Si, one Cu atom nearby moves 1.2 Å towards the site, and then has 1 Si at 2.33 Å, 1 Cu at 2.54 Å, 2 S at 2.65 Å and 1 Mg at 2.74 Å. At a charge of −2, one Cu atom nearby moves 1.3 Å towards the site, and then has 1 Si at 2.26 Å, 1 Cu at 2.47 Å, 1 Mg at 2.65 Å and 2 S at 2.65 to 2.69 Å.", "The study in r²SCAN has these doubts, which the hybrid hasn't tested. A separate search, for the crystal's doping limits, found this defect lower, with a formation energy at the valence-band top of 7.19 eV at a charge of −2, though perhaps on another site. So a stable charge or a level may be missing or wrong here.", "HSE06 often makes so wide a gap too narrow, by a few tenths of an eV or, in the widest, by over 2 eV, so levels may lie further from one edge or both than is given, and one just inside the true gap may be missed."]}, "run_times": {"this_property": ["Our DFT code, r²SCAN single point (16 atoms, 36 k-points): 9 s on 4 vCPUs (AMD EPYC).", "Our DFT code, HSE06 single point with band energies (16 atoms, 36 k-points, bands at 3 k-points): 84 s on 16 vCPUs (AMD EPYC).", "Our DFT code, r²SCAN single point with band energies (16 atoms, 64 k-points, bands at 4 k-points): 11 s on 4 vCPUs (AMD EPYC).", "Our DFT code, r²SCAN DFPT Γ-point phonons, permittivity and Born charges with their ground state (16 atoms, 54 k-points, further k-points of its own for the field's response): 63 s on 16 vCPUs (AMD EPYC).", "pydefect, finite-size charge corrections, 20 runs: 2 to 3 s each on 4 vCPUs, summing to 42 s.", "Its runs, timed or not, include those on the perfect crystal, and the semilocal search for the defect's structures."]}}